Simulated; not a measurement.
{"formula": "Ru2TaSn", "space_group": "I4/mmm", "property": "Mössbauer parameters", "of": {"nucleus": "119Sn"}, "method": {"name": "r²SCAN", "program": "dft", "known_error": "In our tests its isomer shifts missed 27 measured ones by 0.12 mm/s on average, and its splittings were typically a quarter off, and too large for tin(II)."}, "notes": ["The parameters are for atoms at rest. Velocities are for the γ ray of 23.87 keV. The splitting has the sign of eQVzz, for the excited level's tabulated quadrupole moment Q of −132 mb (Stone, IAEA, INDC(NDS)-0833, 2021).", "The isomer shift is against CaSnO₃ or SnO₂, from the density at the nucleus by a straight line that is fitted to the measured shifts of 27 sites. How well it ranks similar crystals hasn't been tested.", "Spin–orbit coupling is left out, which can move the gradients at and beside Ta and Sn. In our tests it moved some heavy elements' by next to nothing, and Bi's in Bi₂Se₃ by over half."], "values": {"sites": {"Sn": {"isomer_shift_mm_per_s": 1.2, "quadrupole_splitting_mm_per_s": -0.14, "Vzz_1e21_V_per_m2": 1.63, "asymmetry": 0, "Vzz_axis": "along c"}}}, "structure": {"cell": {"a": 4.294, "c": 6.925}, "sites": [["Ru", "4d", 0, 0.5, 0.25], ["Ta", "2a", 0, 0, 0], ["Sn", "2b", 0, 0, 0.5]], "relaxed_in": "r²SCAN", "starting_structure": "a calculated one from the Open Quantum Materials Database"}, "ground_state": {"method": "r²SCAN", "program": "dft", "energy_above_hull_meV_per_atom": 0, "magnetic_order": "none"}, "notes_on_the_results": {"notes": ["By Löwdin's projections, Sn's valence shell holds 1.23 s and 2.87 p electrons, of which the p orbital along the axis of Vzz holds 0.96 electrons, and the two across it 0.96 each on average. These counts move charge from anions to cations, so they compare only between sites with like neighbours, and to about 0.03 electron. In our tests an imbalance of under 0.2 electron followed the gradient poorly. In a few test crystals an s electron was worth about +3.6 mm/s of shift, and a p electron −0.4."]}, "run_times": {"this_property": ["r²SCAN single point with electric field gradients (4 atoms, 16,000 k-points): 15 s on 16 vCPUs (AMD EPYC).", "r²SCAN single point with electric field gradients (4 atoms, 19×19×19 k-mesh): 24 s on 4 vCPUs (AMD EPYC).", "r²SCAN single point (4 atoms, 3,456 k-points): 23 s on 4 vCPUs (AMD EPYC).", "Together these used 7.1 vCPU-minutes."]}}